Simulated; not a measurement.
{"formula": "CaV2O4", "space_group": "C222_1", "property": "refractive index and optical absorption", "method": {"name": "r²SCAN+U by independent particles, moved to HSE06's gap, without excitons, local fields, phonons or spin–orbit coupling", "program": "dft", "known_error": "We have no test on magnets, and in our tests on 54 other crystals with direct gaps over 1.2 eV, it missed the refractive index measured below the gap by 3% on average."}, "notes": ["The onsets share the error of HSE06's gap. In our tests on seven magnetic oxides of Ti or V, HSE06's gap was 0.9 to 2.2 eV wider than the measured one.", "The remaining notes are on the crystal's structure and ground state.", "In our tests on oxides, the gap in r²SCAN with a U missed measured ones by 0.5 eV on average, and was about as often too wide as too narrow.", "r²SCAN+U can choose the wrong magnetic order, or give one to a crystal that really has none.", "With a U, an order of the d orbitals can distort a crystal far more than it really does."], "caution": "Some of these results are doubtful; see the notes after them.", "structure": {"cell": {"a": 3.031, "b": 9.789, "c": 9.98}, "sites": [["Ca", "4b", 0, 0.1142, 0.25], ["V", "8c", 0.0014, 0.3678, 0.0687], ["O", "4a", 0.9737, 0, 0], ["O", "4b", 0, 0.4363, 0.25], ["O", "8c", 0.0108, 0.2686, 0.8929]], "relaxed_in": "r²SCAN+U (U = 1 eV on V)", "starting_structure": "a calculated one from the Open Quantum Materials Database"}, "values": {"refractive_index_at_long_wavelengths": 2.24, "electronic_permittivity": 5.01, "refractive_index_at_589_nm": 2.39, "refractive_index_at_589_nm_by_polarisation": {"along a": 2.23, "along b": 2.22, "along c": 2.69}, "birefringence_at_long_wavelengths": 0.285, "birefringence_at_589_nm": 0.473, "abbe_number": 7.1, "onset_of_direct_absorption_at_1_per_μm_eV": 2.92, "onset_above_band_gap_eV": 0.02, "onset_of_direct_absorption_at_10_per_μm_eV": 2.93, "direct_absorption_at_589_nm_per_μm": 0, "efficiency_of_an_ideal_solar_cell_0.5_μm_thick_by_direct_absorption_percent": 5.5}, "ground_state": {"method": "r²SCAN+U", "program": "dft", "energy_above_hull_meV_per_atom": 9, "magnetic_order": "antiferromagnetic"}, "notes_on_the_results": {"notes": ["Every transition is moved up by 1.52 eV, which makes the least direct gap 2.92 eV, as in HSE06. That is also its band gap, to within 0.02 eV.", "The transition across r²SCAN+U's least direct gap is weak: its Kane energy 2|p|²/m is 0.17 eV, as a mean over polarisations (0.00 along a, 0.00 along b and 0.52 along c). No transition at that point up to 3.0 eV higher has a mean Kane energy of 1 eV. But absorption is strong just above that gap, so the transition across the least direct gap doesn't describe the edge.", "The polarisations' onsets lie close together: their spread, from where one reaches 1 per μm to where all do, is 0.04 eV.", "Up to 10 eV, the mean ε₂, smoothed, has peaks of 7.1 at 3.2 eV, 3.7 at 5.8 eV and 6.2 at 8.2 eV.", "Sunlight (AM1.5G) offers 2.5 mA/cm² above the band gap of 2.90 eV, of which a film 500 nm thick on a mirror, with no reflection at its front, absorbs 2.3. With only the radiative loss of a perfect absorber with that gap, a film's efficiency would be 5.5%. That is as uncertain as the absorption near the edge.", "The shift exceeds the gap that it corrects, so the strength of the absorption near the edge is uncertain. Where that absorption is strong, the index is uncertain too, even at long wavelengths. In a magnet one shift for all transitions is crude, and those within an ion's own shell, which colour many such crystals, are missing.", "The order of its spins splits polarisations that the given structure makes alike, so the spread of the onsets is unsure, and the birefringence may owe something to that order.", "The remaining notes are on the crystal's structure and ground state.", "The crystal's relaxation began in space group Cmcm with 14 atoms in the primitive cell, and didn't keep that symmetry.", "The crystal lies 9 meV per atom above another structure of this formula, one from the Materials Project in space group P2_1/c."]}, "run_times": {"this_property": ["HSE06 single point with band energies (28 atoms, 24 k-points, bands at 5 k-points, spin-polarised): 2.4 min on 16 vCPUs (AMD EPYC).", "r²SCAN+U single point with independent-particle optics, 2 runs (28 atoms, 120 k-points, spin-polarised): 2.9 min (1 k-point for the optics, 95 empty bands) and 46 min (131 empty bands) on 16 vCPUs (AMD EPYC).", "Together these used 14 vCPU-hours."]}}